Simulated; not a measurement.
{"material": "amorphous Hf₆₁Ti₃₉ oxide", "nominal_atomic_percent": {"Hf": 20.33, "O": 66.67, "Ti": 13.0}, "how_its_cells_were_made": "The learned potential PET-MAD-S 1.6 cooled 6 melts of about 100 atoms (starting temperature 4000 to 4400 K) at 87 to 97 K/ps, with its pressure corrected to DFT's, to 45% of their starting temperature, and then to 300 K in a few ps. VASP, in r²SCAN+rVV10 without spin, then relaxed each glass's atoms and volume at 0 K. Springs kept the hot anions from pairing. So fast a quench leaves more disorder than a real glass has, and the composition may really crystallise or unmix.", "cell": "Number 5 of 6. One cell's values scatter about the glass's.", "atoms_in_the_cell": {"Hf": 20, "O": 66, "Ti": 13}, "structure": {"method": "A learned potential's quench, last relaxed in r²SCAN+rVV10 by our DFT code.", "cubic_cell_side_angstrom": 10.512, "positions_angstrom": {"Hf": [[5.25, 0.7, 6.08], [10.29, 2.77, 10.29], [6.85, 1.87, 9.06], [8.7, 0.03, 0.75], [4.44, 5.93, 1.45], [2.19, 9.74, 4.56], [8.09, 2.82, 5.6], [1.75, 0.24, 0.59], [1.11, 7.67, 2.17], [8.9, 4.9, 2.36], [9.86, 0.8, 7.58], [7.72, 5.56, 7.59], [7.2, 8.72, 7.09], [7.0, 7.73, 0.34], [6.06, 4.82, 4.07], [6.83, 1.73, 2.66], [9.34, 7.12, 4.65], [3.66, 2.79, 10.03], [1.75, 5.82, 10.1], [6.14, 8.89, 3.36]], "O": [[6.36, 4.8, 1.96], [7.03, 7.34, 8.61], [6.79, 4.34, 6.01], [10.01, 2.1, 5.67], [5.7, 6.83, 4.7], [7.35, 9.19, 1.72], [3.22, 6.09, 5.87], [8.14, 6.09, 0.7], [4.38, 3.88, 5.28], [3.94, 8.67, 4.09], [3.57, 0.8, 4.79], [9.39, 6.52, 8.57], [8.48, 3.45, 0.91], [9.99, 6.57, 2.74], [3.26, 4.58, 0.33], [0.08, 2.73, 8.24], [7.73, 3.98, 8.94], [10.46, 1.16, 1.02], [7.96, 5.83, 3.9], [2.71, 6.91, 1.13], [8.02, 7.08, 6.22], [0.36, 6.42, 5.87], [2.52, 8.5, 6.21], [1.76, 2.1, 10.1], [0.38, 4.57, 0.32], [5.58, 7.51, 1.98], [1.24, 5.26, 8.08], [3.45, 3.51, 8.19], [8.56, 8.91, 10.05], [6.66, 1.53, 4.9], [8.84, 1.25, 9.52], [7.03, 1.18, 0.7], [6.31, 10.42, 7.99], [0.78, 0.66, 3.85], [2.45, 3.01, 3.44], [1.46, 3.81, 5.55], [1.01, 8.09, 8.04], [5.45, 0.22, 2.95], [8.05, 1.72, 7.27], [5.59, 2.3, 7.35], [3.29, 1.35, 1.36], [3.16, 6.71, 8.76], [10.28, 3.62, 3.23], [5.13, 2.84, 2.93], [8.37, 8.86, 4.18], [2.11, 9.51, 2.28], [5.26, 8.54, 9.93], [1.09, 0.14, 6.53], [0.48, 8.56, 4.2], [5.7, 3.32, 10.2], [5.69, 6.02, 10.31], [8.6, 0.75, 2.87], [1.84, 6.1, 3.49], [6.07, 9.44, 5.47], [4.89, 1.11, 9.7], [9.18, 4.47, 6.54], [3.71, 10.5, 7.4], [5.0, 8.11, 7.29], [10.07, 9.27, 1.86], [5.57, 5.46, 7.76], [4.2, 5.26, 3.27], [7.7, 3.4, 3.6], [9.02, 9.46, 7.41], [0.52, 10.34, 9.09], [2.86, 9.78, 9.66], [0.53, 7.46, 0.11]], "Ti": [[1.73, 6.76, 6.91], [9.97, 8.04, 9.13], [4.63, 10.02, 9.0], [4.34, 7.63, 5.56], [3.8, 1.71, 3.07], [2.71, 4.85, 4.32], [0.36, 4.05, 7.0], [0.73, 2.55, 4.22], [7.05, 4.51, 0.19], [4.93, 6.93, 8.74], [4.78, 3.92, 7.02], [9.76, 9.97, 3.47], [1.95, 9.75, 7.85]]}}, "density": {"method": "The volume that VASP's r²SCAN+rVV10 gave after the learned potential's quench.", "known_error": "It was 4% from the measured density (root mean square) in 45 oxide glasses and dense films.", "g_per_cm3": 7.5}, "thermal_conductivity": {"method": "Calculated by the harmonic theory of Allen and Feldman, in r²SCAN+rVV10 without spin, by our plane-wave PAW DFT code. That relaxed the cell's atoms again at its volume, to 0.003 eV/Å, and found its force constants by perturbation theory, at 500 eV and Γ. They were interpolated to 4×4×4 wavevectors, with the long-ranged forces of the Born charges. A mode's diffusivity sums its couplings to the others by the heat flux, and we gave that sum's delta function a Gaussian's standard deviation of 1.2 meV, which is four spacings of the lower half of the modes. The modes have Bose–Einstein statistics, and the structure is frozen at every temperature. Anharmonicity, the long free paths of sound waves, any electrons' heat and a film's interfaces are left out.", "known_error": "It usually reads low, and it failed its check on films. For about 55 bulk oxide glasses at room temperature, it gave a median 0.8 of the measured value, and 0.65 to 1.1 for eight in ten. About a quarter of those were measured as diffusivities, which we multiplied by our own heat capacities. For 19 oxide and nitride films the median was 0.8 too, but that range was 0.5 to 1.6, and it predicted the changes between one laboratory's films no better than assuming none. In–Zn and In–Ga–Zn oxides read 0.45 to 0.75, and no oxide of Hf or Zr could be checked. Other temperatures are nearly unchecked, and the cold values can be much lower still, as Si₃N₄'s was at 100 K.", "at_300_k_w_per_m_k": 0.906, "along_x_y_and_z_at_300_k_w_per_m_k": [0.964, 0.884, 0.869], "by_temperature_w_per_m_k": {"100 K": 0.405, "150 K": 0.586, "200 K": 0.726, "250 K": 0.83, "300 K": 0.906, "400 K": 1.0, "500 K": 1.06, "600 K": 1.09}}, "dielectric_response": {"method": "Perturbation theory in r²SCAN+rVV10 by our DFT code, on a shifted 2×2×2 mesh, with the ions' part from the harmonic modes at Γ. One soft mode can dominate that part in a cell.", "known_error": "These weren't themselves checked against measurements. In 356 oxide cells both constants were a median 2% above those of a method in VASP, whose static constant erred by about 25% against measured oxides. That one was 1.6 to 1.8 times too high for five of nine films with much La or Zr, and only 0.4 to 0.6 of the four highest measured constants, those of Nb₂O₅, SrTa₂O₆, LaLuO₃ and a bismuth borate.", "electronic_dielectric_constant": 4.82, "static_dielectric_constant": 22.4, "mean_born_charges_e": {"Hf": 5.29, "O": -2.55, "Ti": 4.82}}, "run_times": ["r²SCAN+rVV10 relaxation, perturbation theory with a field and Allen–Feldman sums in our DFT code (99 atoms): 796 s on 16 vCPUs (AMD EPYC)."]}